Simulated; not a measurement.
{"formula": "La2Ir4AuGe3", "space_group": "P-4m2", "property": "Mössbauer parameters", "of": {"nucleus": "193Ir"}, "method": {"name": "r²SCAN", "program": "dft", "known_error": "These runs use's own PAW data, which differ from the ground state's."}, "notes": ["Spin–orbit coupling is left out, which can move the gradients at and beside Ir and Au. In our tests it moved some heavy elements' by next to nothing, and Bi's in Bi₂Se₃ by over half."], "structure": {"cell": {"a": 4.249, "c": 10.599}, "sites": [["La", "2g", 0, 0.5, 0.2525], ["Ir", "1a", 0, 0, 0], ["Ir", "1b", 0.5, 0.5, 0], ["Ir", "2g", 0, 0.5, 0.6478], ["Au", "1c", 0.5, 0.5, 0.5], ["Ge", "1d", 0, 0, 0.5], ["Ge", "2g", 0, 0.5, 0.8766]], "relaxed_in": "r²SCAN", "starting_structure": "a calculated one from the Alexandria database"}, "values": {"sites": {"Ir1": {"isomer_shift_mm_per_s": -0.45, "quadrupole_splitting_mm_per_s": 1.45, "Vzz_1e21_V_per_m2": 9.38, "asymmetry": 0, "Vzz_axis": "along c"}, "Ir2": {"isomer_shift_mm_per_s": -0.54, "quadrupole_splitting_mm_per_s": 1.53, "Vzz_1e21_V_per_m2": 9.95, "asymmetry": 0, "Vzz_axis": "along c"}, "Ir3": {"isomer_shift_mm_per_s": 0.66, "quadrupole_splitting_mm_per_s": -2.06, "Vzz_1e21_V_per_m2": -13.3, "asymmetry": 0.02, "Vzz_axis": "along c (towards a neighbouring Ge)"}}, "mean_isomer_shift_mm_per_s": 0.08}, "ground_state": {"method": "r²SCAN", "program": "dft", "energy_above_hull_meV_per_atom": 81, "magnetic_order": "none"}, "notes_on_the_results": {"notes": ["The parameters are for atoms at rest. Velocities are for the γ ray of 73 keV. The splitting has the sign of eQVzz, for the ground level's tabulated quadrupole moment Q of +751 mb (Stone, IAEA, INDC(NDS)-0833, 2021). A site's number counts its element's sites in the structure's order.", "By Löwdin's projections in the DFT code, Ir1's d orbitals hold 8.08 electrons, and dxy + dx²−y² − (dxz + dyz)/2 − dz² is −0.19, with z along the axis of Vzz; Ir2's d orbitals hold 8.09 electrons, and dxy + dx²−y² − (dxz + dyz)/2 − dz² is −0.22, with z along the axis of Vzz; Ir3's d orbitals hold 8.17 electrons, and dxy + dx²−y² − (dxz + dyz)/2 − dz² is +0.10, with z along the axis of Vzz. These counts move charge from anions to cations, so they compare only between sites with like neighbours, and to about 0.03 electron. A positive imbalance makes Vzz more positive, but uneven p orbitals, which aren't counted, often outweigh it.", "The isomer shift is against Ir metal, from the density at the nucleus by a straight line that is fitted to the measured shifts of 7 sites. So few sites make the known error itself unsure, and five of them are complex ions, which we calculated in salts of our own choice."]}, "run_times": {"this_property": ["r²SCAN single point with electric field gradients (10 atoms, 2,000 k-points): 2.6 min on 4 vCPUs (Intel Xeon).", "r²SCAN single point with electric field gradients on a coarser k-mesh as a check (10 atoms, 968 k-points): 93 s on 4 vCPUs (Intel Xeon).", "r²SCAN single point (10 atoms, 432 k-points): 28 s on 4 vCPUs (AMD EPYC).", "Together these used 19 vCPU-minutes."]}}